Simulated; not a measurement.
{"layers_of": "C", "formula": "C", "series": "Only the coverage changes.", "face": "PtSi(011)", "about": "Part of a network of reactions for the thermal atomic layer deposition of PtSi on itself. The slab was cut from the crystal at rev-vdW-DF2's lattice (a = 5.657, b = 3.626, c = 5.967 Å), and is 8.2 Å thick, with its lowest 50% of atoms held and Si outermost. In rev-vdW-DF2 it had the lowest surface energy of 37 endings of 9 low-index faces that aren't polar, each in its smallest cell, at chemical potentials midway between those of the film's equilibria with its two neighbouring solids. In rev-vdW-DF2's tests of this slab with Cl, CO and an adatom, a finer k-mesh than the energies' moved an energy of adsorption by up to 0.02 eV (1.4%), and more held layers by 0.11 eV (9.7%), where the percentages are of those energies' mean size.", "method": "Plane-wave PAW DFT in our DFT code. rev-vdW-DF2 made the structures and vibrations, from starts that learned potentials proposed, and r²SCAN+rVV10, optB88-vdW and RPBE are single points on those structures. optB88-vdW is close kin to rev-vdW-DF2, so their agreement shows little. RPBE has no dispersion, so it binds large fragments too weakly, to the slab and to each other. A star marks what is adsorbed. Energies are electronic, with no zero-point energy unless they say so. PET-MAD ran with D3 dispersion. The slab is Pt48Si48, with its lowest 48 atoms held, in a cell of 1.58 nm² by 22.5 Å, with a dipole correction. Its k-mesh is 2×2 shifted for structures and 2×2 shifted for energies, which are extrapolated from a Gaussian smearing of 0.2 eV. Each energy had a search for lower electronic states. rev-vdW-DF2's also tested for a magnet, and the other methods have spin only where it found one. Each layer is the lowest that was found with every copy whole and touching the slab, and with no atom of the slab over about 1.8 Å from its site. It has to repeat with the cell, so an order that doesn't fit is missed. Copies may not come within bonding distance, of about 1.25 single bonds, except by metal, Si or B atoms, or as bare P. Nothing here tests a layer against breaking up, or against a compound of the film.", "known_errors": ["Against 9 binding energies of H, O and small molecules on Ru, Rh and Ir, derived from measurements, the mean absolute error was 0.33 eV (29% of the mean size) in rev-vdW-DF2, 0.49 (43%) in r²SCAN+rVV10, 0.33 (29%) in optB88-vdW and 0.29 (25%) in RPBE. In rev-vdW-DF2, all of them were too strong. RPBE's error is mostly that of NH₃ and two alkanes, which it binds too weakly or not at all. In rev-vdW-DF2, 7 differences between them of over 0.2 eV (0.61 on average) were 25% off, and 100% had the right sign. So rev-vdW-DF2 missed our pass mark (0.2 eV and 25%, with differences under 50% off and 85% right in sign). Trends between faces are barely tested. No measured case had a halogen, a precursor or a large ligand, or was on Mo or a compound.", "Against the 7 densest layers seen in vacuum on Ru and Rh, the mean absolute error was 0.10 of a layer (17% of the mean size) in rev-vdW-DF2, 0.14 (23%) in r²SCAN+rVV10, 0.10 (17%) in optB88-vdW and 0.08 (14%) in RPBE. Ours end where one more molecule binds by under 30 kT, partly at assumed temperatures, and Cl's and Br's were 56% and 31% too dense in rev-vdW-DF2, though slow sticking may limit the measured ones. Against 2 measured falls of binding with coverage on Ru, the mean absolute error was 0.18 eV (41% of the mean size) in rev-vdW-DF2, 0.15 (34%) in r²SCAN+rVV10, 0.18 (40%) in optB88-vdW and 0.07 (16%) in RPBE. So rev-vdW-DF2 met our pass mark (20% in the layers, and 0.2 eV and 50% in the falls). No measured case was of a large ligand, or on Mo or a compound.", "For 42 random fragments and faces, a search twice as long from another seed differed by 0.010 eV a copy on average over 216 counts (4% of their mean change with coverage), and 0.24 at worst, where no atom of the slab had moved by over 0.8 Å. Where one had, it was 0.037 eV a copy on average over 69 counts (11% of their mean change with coverage), and 0.23 at worst.", "In 54 random cases with no spin in the narrower cells, VASP's r²SCAN+rVV10 gave the changes in a copy's mean energy with coverage within 0.011 eV of this program's on average (2.4% of their mean size), and 0.05 eV at worst."], "search": "At each count the learned potential PET-MAD began 64 to 80 relaxations, of ordered and random arrangements and of changes to the lowest. Another learned potential also ranked the lowest, with short anneals. DFT relaxed up to 4 of each count, and a lower one may exist.", "reaction": "CH4(g) → C* + 2 H2(g)", "how_to_read": "A further copy's energy is the mean for those added since the row before. Structures have z from the clean slab's highest atom. Only the last listed copy vibrates, with everything else still, and it needn't be a typical one.", "clean_face_in_rev-vdW-DF2": {"sides_Å": [[13.3, 0.0], [-5.96, 11.88]], "repeats_of_its_smallest_cell": 4, "work_function_eV": 5.07, "highest_atoms_Å": "Si 3.23 7.17 -1.88; Si -1.58 10.14 -1.88; Si 8.04 4.20 -1.88; Si -0.44 1.22 -1.88; Si 4.39 10.55 -1.88; Si 5.53 1.64 -1.88; Si 9.20 7.59 -1.88; Si 0.72 4.61 -1.88; Pt 5.21 8.37 -1.12; Pt 0.40 11.34 -1.12; Pt 10.02 5.40 -1.12; Pt 1.54 2.43 -1.12; Pt 10.53 0.98 -1.12; Pt 5.72 3.95 -1.12; Pt -3.91 9.89 -1.12; Pt 0.90 6.92 -1.12; Pt 7.83 1.90 -0.97; Pt 3.02 4.87 -0.96; Pt 6.69 10.82 -0.96; Pt -1.80 7.84 -0.97; Pt 2.43 9.34 -0.97; Pt 3.58 0.42 -0.97; Pt 7.24 6.37 -0.97; Pt -1.24 3.40 -0.97; Si 0.15 9.08 0.00; Si 1.30 0.17 0.00; Si 4.96 6.11 0.00; Si 9.77 3.14 0.00; Si 2.66 11.63 0.00; Si 3.81 2.72 0.00; Si 7.48 8.66 0.00; Si -1.00 5.69 -0.01"}, "layers": [{"copies": 1, "per_nm²": 0.6, "each_further_copy_eV": {"rev-vdW-DF2": 3.39, "r²SCAN+rVV10": 3.51, "optB88-vdW": 3.41, "RPBE": 3.6, "range": "0.21 eV, 6% of their mean size (0.12 eV without RPBE)", "signs": "agree"}, "in_rev-vdW-DF2": {"copies_by_their_bonds": {"C to 2 Pt and 2 Si": 1}, "bonds_to_the_slab_Å": {"C–Pt": "2.29 to 2.33", "C–Si": "1.82 to 1.83"}, "mean_bader_charge_e": -1.64, "work_function_eV": 5.03, "largest_move_of_a_slab_atom_Å": 0.16, "the_last_copy's_wavenumbers_cm-1": "245 408 787", "structure_Å": "C 1.33 10.44 0.59"}}, {"copies": 4, "per_nm²": 2.5, "each_further_copy_eV": {"rev-vdW-DF2": 3.03, "r²SCAN+rVV10": 3.09, "optB88-vdW": 3.03, "RPBE": 3.29, "range": "0.26 eV, 8% of their mean size (0.06 eV without RPBE)", "signs": "agree"}, "mean_of_all_copies_eV": {"rev-vdW-DF2": 3.12, "r²SCAN+rVV10": 3.2, "optB88-vdW": 3.12, "RPBE": 3.37}, "in_rev-vdW-DF2": {"copies_by_their_bonds": {"C to 2 Pt and 2 Si": 4}, "bonds_to_the_slab_Å": {"C–Pt": "2.28 to 2.36", "C–Si": "1.81 to 1.83"}, "to_the_nearest_other_copy_Å": "3.57", "mean_bader_charge_e": -1.7, "work_function_eV": 4.99, "largest_move_of_a_slab_atom_Å": 0.55, "the_last_copy's_wavenumbers_cm-1": "253 368 839", "structure_Å": "C 0.90 10.27 0.63; C 9.35 0.95 0.63; C 10.53 4.32 0.63; C -0.28 6.89 0.63"}}, {"copies": 8, "per_nm²": 5.1, "each_further_copy_eV": {"rev-vdW-DF2": 3.08, "r²SCAN+rVV10": 3.16, "optB88-vdW": 3.08, "RPBE": 3.32, "range": "0.24 eV, 8% of their mean size (0.08 eV without RPBE)", "signs": "agree"}, "mean_of_all_copies_eV": {"rev-vdW-DF2": 3.1, "r²SCAN+rVV10": 3.18, "optB88-vdW": 3.1, "RPBE": 3.34}, "in_rev-vdW-DF2": {"copies_by_their_bonds": {"C to 2 Pt and 2 Si": 8}, "bonds_to_the_slab_Å": {"C–Pt": "2.28 to 2.35", "C–Si": "1.81 to 1.84"}, "to_the_nearest_other_copy_Å": "3.58", "mean_bader_charge_e": -1.69, "work_function_eV": 4.89, "largest_move_of_a_slab_atom_Å": 0.56, "the_last_copy's_wavenumbers_cm-1": "251 371 833", "structure_Å": "C 0.88 10.27 0.64; C 9.35 0.93 0.64; C 10.51 4.32 0.64; C -0.28 6.87 0.63; C 2.03 1.35 0.64; C 4.54 3.90 0.64; C 5.69 7.29 0.64; C -5.09 9.84 0.64"}}, {"copies": 9, "per_nm²": 5.7, "mean_of_all_copies_eV": {"rev-vdW-DF2": 3.2, "r²SCAN+rVV10": 3.31, "optB88-vdW": 3.19, "RPBE": 3.45}, "in_rev-vdW-DF2": {"copies_by_their_bonds": {"C to 2 Pt and 2 Si": 8, "C to 1 Pt and 2 Si": 1}, "bonds_to_the_slab_Å": {"C–Pt": "2.17 to 2.38", "C–Si": "1.81 to 1.89"}, "to_the_nearest_other_copy_Å": "2.81 to 3.64", "copies_under_a_slab_atom": 1, "mean_bader_charge_e": -1.68, "work_function_eV": 5.0, "largest_move_of_a_slab_atom_Å": 0.84, "the_last_copy_is_bonded": "C to 2 Pt and 2 Si", "the_last_copy's_wavenumbers_cm-1": "249 366 826", "structure_Å": "C 10.53 4.31 0.62; C 9.29 0.88 0.57; C -0.30 6.99 0.55; C -0.67 9.60 -0.41; C 2.05 1.35 0.65; C 1.86 9.70 1.32; C -5.08 9.86 0.60; C 5.70 7.29 0.62; C 4.56 3.90 0.64"}}, {"copies": 10, "per_nm²": 6.3, "mean_of_all_copies_eV": {"rev-vdW-DF2": 3.23, "r²SCAN+rVV10": 3.39, "optB88-vdW": 3.21, "RPBE": 3.5}, "in_rev-vdW-DF2": {"copies_by_their_bonds": {"C to 2 Pt and 2 Si": 10}, "bonds_to_the_slab_Å": {"C–Pt": "2.10 to 2.44", "C–Si": "1.79 to 1.88"}, "to_the_nearest_other_copy_Å": "2.79 to 3.63", "copies_under_a_slab_atom": 2, "mean_bader_charge_e": -1.68, "work_function_eV": 4.77, "largest_move_of_a_slab_atom_Å": 0.96, "the_last_copy's_wavenumbers_cm-1": "248 362 833", "structure_Å": "C 1.91 1.44 0.69; C 0.86 5.64 -0.69; C -0.82 10.78 -0.73; C 9.48 1.66 1.23; C 1.50 10.68 0.82; C -1.84 4.57 0.59; C -0.45 7.83 0.58; C 8.34 9.78 0.62; C 4.57 3.90 0.64; C 5.70 7.33 0.66"}}, {"copies": 12, "per_nm²": 7.6, "mean_of_all_copies_eV": {"rev-vdW-DF2": 3.28, "r²SCAN+rVV10": 3.46, "optB88-vdW": 3.25, "RPBE": 3.56}, "in_rev-vdW-DF2": {"copies_by_their_bonds": {"C to 2 Pt and 2 Si": 9, "C to 1 Pt and 2 Si": 3}, "bonds_to_the_slab_Å": {"C–Pt": "2.04 to 2.33", "C–Si": "1.79 to 1.91"}, "to_the_nearest_other_copy_Å": "2.52 to 3.54", "copies_under_a_slab_atom": 4, "mean_bader_charge_e": -1.66, "work_function_eV": 4.91, "largest_move_of_a_slab_atom_Å": 1.52, "the_last_copy_is_bonded": "C to 2 Pt and 2 Si", "the_last_copy's_wavenumbers_cm-1": "401 501 825", "structure_Å": "C 1.32 10.02 0.92; C 9.35 0.93 0.61; C 10.64 4.33 0.47; C -0.46 7.22 0.59; C 2.28 1.69 1.58; C 4.66 4.16 0.71; C 5.98 7.49 0.57; C 7.79 10.53 1.32; C 8.30 9.11 -0.70; C -1.64 9.68 -0.27; C -0.04 4.50 -0.59; C 14.26 1.15 -0.58"}}, {"copies": 16, "per_nm²": 10.1, "mean_of_all_copies_eV": {"rev-vdW-DF2": 3.26, "r²SCAN+rVV10": 3.51, "optB88-vdW": 3.24, "RPBE": 3.57}, "in_rev-vdW-DF2": {"copies_by_their_bonds": {"C to 2 Pt and 2 Si": 11, "C to 3 Pt and 1 Si": 2, "C to 3 Pt and 2 Si": 1, "C to 1 Pt and 2 Si": 1, "C to 2 Pt and 1 Si": 1}, "bonds_to_the_slab_Å": {"C–Pt": "1.92 to 2.45", "C–Si": "1.82 to 1.93"}, "to_the_nearest_other_copy_Å": "2.71 to 3.05", "copies_under_a_slab_atom": 8, "mean_bader_charge_e": -1.52, "work_function_eV": 4.67, "largest_move_of_a_slab_atom_Å": 1.76, "the_last_copy_is_bonded": "C to 3 Pt and 1 Si", "the_last_copy's_wavenumbers_cm-1": "319 467 728", "structure_Å": "C 4.55 5.22 0.54; C 8.51 11.18 0.72; C -0.40 11.26 -0.66; C 8.73 4.53 -0.32; C 9.25 2.31 1.27; C -0.06 8.27 0.53; C 7.09 7.91 0.51; C 2.87 2.34 0.74; C -1.74 5.05 0.66; C 2.03 11.09 0.68; C 1.03 5.94 -0.77; C 4.71 11.34 0.35; C -3.57 9.07 -0.82; C 4.50 8.00 -0.70; C 5.67 2.25 0.98; C 13.15 1.74 0.32"}}], "denser_layers": "With 17 copies PET-MAD's relaxations left no such layer: two copies came within bonding distance (30 starts); one of the slab's atoms left its site (2 starts). DFT didn't try that count. So the last row is where the search ended, and a real layer may saturate before or after it.", "unevenness": "In rev-vdW-DF2 these counts lie above patches of a thinner and a denser layer: 9 (0.54 eV a cell), 10 (0.70 eV a cell), 12 (0.90 eV a cell). Either the copies gather into islands, or the denser layer rebuilds the face, or the cell or the search missed a lower arrangement.", "whether_the_methods_agree_on_further_copies": {"margin_eV": 0.05, "on_each_member's_sign": {"agree": 3, "disagree": 0}, "on_each_pair's_order": {"agree": 2, "disagree": 0, "too_close_to_tell": 1}}, "doubts": ["Some of these results are doubtful; see the notes after them."], "notes_on_the_results": {"doubts": ["With 9, 10, 12, 16 in the cell, atoms of the slab move by up to 1.8 Å, which the listed structures don't show. So those energies include a lifting of atoms or a rebuilding of the face, which wasn't searched for itself. They can lie several eV a cell above the lowest, so no further copy's energy is listed between such a row and the next."]}, "run_times": ["a search for a fragment's layers with the learned potential PET-MAD (116 atoms): 2,252 s on 16 vCPUs (AMD EPYC).", "anneals by molecular dynamics, and relaxations with a learned potential, and not DFT, 7 runs (97 to 112 atoms): 93 to 146 s each on one shared H100.", "relaxations with a learned potential, and not DFT, 7 runs (97 to 112 atoms): 1 to 2 s each on one shared H100.", "rev-vdW-DF2 relaxation of a slab in our DFT code, 22 runs (96 to 112 atoms): 43 to 506 s each on 16 vCPUs (AMD EPYC, Intel Xeon).", "rev-vdW-DF2 single point on a slab in our DFT code, with a search for lower electronic states, 9 runs (96 to 112 atoms): 43 to 423 s each on 16 vCPUs (AMD EPYC).", "r²SCAN+rVV10 single point on a slab in our DFT code, with a search for lower electronic states, 8 runs (96 to 112 atoms): 187 to 273 s each on 16 vCPUs (AMD EPYC).", "optB88-vdW single point on a slab in our DFT code, with a search for lower electronic states, 8 runs (96 to 112 atoms): 47 to 66 s each on 16 vCPUs (AMD EPYC, Intel Xeon).", "RPBE single point on a slab in our DFT code, with a search for lower electronic states, 8 runs (96 to 112 atoms): 36 to 49 s each on 16 vCPUs (AMD EPYC, Intel Xeon).", "rev-vdW-DF2 force constants of an adsorbate by finite differences in our DFT code, 7 runs (97 to 112 atoms): 144 to 198 s each on 16 vCPUs (AMD EPYC)."]}